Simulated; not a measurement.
{"formula": "SnO2", "space_group": "P4_2/mnm", "property": "point defect", "of": {"defect": "interstitial Li"}, "method": {"name": "r²SCAN supercell at one k-point, searched from several starting structures in PBEsol, corrected for its size, and set against HSE06's band edges, with the energies of the states that are stable or nearly so from a larger supercell of 144 atoms", "program": "VASP 6.6.1, with our DFT code for the band edges and the permittivity, and pydefect 0.10.1 for the correction", "known_error": "This sort of defect wasn't checked systematically, but donors' levels deeper than 0.1 eV were 0.4 eV from measured ones on average, and anion vacancies' 0.6 eV; formation energies were 0.5 eV off for Schottky and Frenkel pairs, nearly all in halides, and a like calculation of neutral oxygen vacancies was 0.8 eV off; those tests had no larger supercell."}, "notes": ["Charges from +1 to −1 were calculated, in a supercell of 72 atoms whose images lie 9.5 Å apart. There, at one mean-value k-point, away from Γ, VASP relaxed seven defect structures with PBEsol, and then, with r²SCAN, the best at each charge that the defect held. A relaxation stops, often at its first step in the second functional, once it is predicted to gain under 4 meV more in the first or 8 meV in the second, and that gain is counted. One that runs out of steps may have up to 50 meV left. The size correction (after Kumagai and Oba) uses a static permittivity of 9.6 to 11.9 by axis.", "The remaining notes are on the crystal's structure and ground state.", "The gap of an oxide of Zn, Cd, In or tetravalent Sn in r²SCAN is often half the real one."], "caution": "Some of these results are doubtful; see the notes after them.", "values": {"host_band_gap_eV": 2.84, "stable_charges": [1, 0], "transition_levels": [{"charges": "+1/0", "above_valence_band_eV": 2.81, "below_conduction_band_eV": 0.02, "kind": "shallow donor"}], "formation_energy_with_fermi_level_at_valence_band_top_eV": {"+1": -2.37, "0": 0.44}, "formation_energy_with_fermi_level_in_mid_gap_eV": -0.95, "growth_for_these_energies": {"favours_the_defect": "most", "chemical_potentials_from_elements_at_0_K_eV": {"Li": -1.98}, "in_equilibrium_with": ["elemental Sn", "solid Li₂SnO₃"]}}, "structure": {"cell": {"a": 4.76, "c": 3.201}, "sites": [["Sn", "2a", 0, 0, 0], ["O", "4f", 0.3059, 0.3059, 0]], "relaxed_in": "r²SCAN", "starting_structure": "a measured one from the Crystallography Open Database"}, "ground_state": {"method": "r²SCAN", "program": "our DFT code", "energy_above_hull_meV_per_atom": 0, "magnetic_order": "none"}, "notes_on_the_results": {"notes": ["Aligned by the mean electrostatic potential, HSE06's valence-band top lies 0.90 eV below r²SCAN's, and its conduction-band bottom 0.15 eV above r²SCAN's, whose gap is 1.80 eV with the supercell's settings. These values leave out spin–orbit coupling, which hardly changes the ground state's gap. Unless it is said below, a deep level stays put while those edges move, so its depth changes by that edge's shift.", "With r²SCAN, VASP also relaxed the states that are stable or nearly so in a larger supercell, of 144 atoms whose images lie 13.5 Å apart, and corrected them likewise. That changed their energies by 0.00 eV at +1. The results include those changes, while the structures and any other state's energy are the first cell's. Counting from the valence-band top, the first cell alone gave (+1/0) shallow, about 0.025 eV from the conduction-band bottom by a hydrogen-like model.", "The level (+1/0) is shallow: no deeper state of its electron was found by a search that began in PBEsol, and a hydrogen-like model with a calculated band mass of 0.22 free-electron masses binds it by roughly 0.025 eV.", "At a charge of +1, it has 4 O at 1.86 Å.", "From its element at 0 K, whatever else that would form, it costs 1.98 eV less.", "O₂ is taken as no richer than at 1000 K and 1 bar, and all else is at 0 K. With the Fermi level less than 2.37 eV above the valence-band top its energy is below zero, so it would form until it had pushed the Fermi level back.", "Only the nearest neighbours are listed, so longer bonds may be left out. HSE06 often makes so wide a gap too narrow, by a few tenths of an eV or, in the widest, by over 2 eV, so levels may lie further from one edge or both than is given, and one just inside the true gap may be missed. The edges' error also passes into the formation energies of charged states, and of those with a shallow or localised carrier."]}, "run_times": {"this_property": ["Our DFT code, r²SCAN single point (6 atoms, 175 k-points): 2 s on 4 vCPUs (AMD EPYC).", "Our DFT code, HSE06 single point (6 atoms, 175 k-points): 9 s on 16 vCPUs (AMD EPYC).", "Our DFT code, r²SCAN single point with band energies (6 atoms, 250 k-points, bands at 4 k-points): 5 s on 4 vCPUs (AMD EPYC).", "Our DFT code, r²SCAN DFPT Γ-point phonons, permittivity and Born charges with their ground state (6 atoms, 192 k-points, further k-points of its own for the field's response): 4 s on one H100 GPU.", "pydefect, finite-size charge corrections, 8 runs: 2 to 3 s each on 4 vCPUs (AMD EPYC), summing to 18 s.", "Its runs, timed or not, include those on the perfect crystal, and any on an element, but not those behind its hull of competing phases."]}}